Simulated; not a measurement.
{"formula": "C2H8Cl2MnN4O2", "space_group": "Iba2", "property": "phonon spectrum", "method": {"name": "harmonic phonons by finite displacements in r²SCAN+rVV10", "program": "The DFT code for the forces and phonopy 4.13 for the dynamical matrices, with our own scripts for the force constants, their interpolation and the sums", "known_error": "In our tests of r²SCAN on magnetic insulators, mostly with a U, the highest optical frequency at Γ, without any longitudinal shift, was typically 1% from the measured one and at worst 35% (17 crystals), and the entropy, which lacks the spins' part, up to 22% too low (4). Those tests had phonopy's usual interpolation, and not this one, which hasn't been tested against measurement. It's least sure for the softest sound waves, which it can make too stiff or too soft, and so for the displacements, above all in layers, chains or molecules."}, "notes": ["The force constants are from frozen waves at 5 distinct wavevectors, on a superlattice that is at least 14 Å across.", "The LO–TO splitting is from Born charges and ε∞ found by perturbation theory with PBEsol+U, on the crystal as relaxed in PBEsol+U, with a U of 3.9 eV on Mn, so the longitudinal modes and the highest frequency are less sure than the rest.", "The optical frequencies at Γ are without the shift of the longitudinal modes.", "The sums over the modes are given whether or not the crystal survives to each temperature, and leave out anharmonicity, thermal expansion and the spins' part.", "An instability between the calculated wavevectors could be missed, as could a weak one to a uniform strain.", "The Debye temperature is that of a Debye spectrum with the same mean frequency, and can lie far from the usual one, which rests on the sound waves.", "Wavevectors q are in the reciprocal axes of the conventional cell. After ≡ comes the shortest equivalent one.", "The remaining notes are on the crystal's structure and ground state.", "Without a U, the gap in r²SCAN+rVV10 of a compound with moments on an open d shell can be several times too narrow.", "r²SCAN+rVV10 can choose the wrong magnetic order, or give one to a crystal that really has none."], "values": {"has_imaginary_modes": false, "highest_frequency_cm-1": 3644, "optical_frequencies_at_gamma_cm-1": [67, 72, 77, 81, 81, 87, 88, 92, 105, 110, 112, 113, 114, 118, 123, 127, 127, 133, 134, 143, 150, 150, 160, 160, 174, 174, 175, 181, 183, 193, 200, 203, 214, 226, 257, 260, 276, 286, 291, 304, 334, 408, 421, 499, 525, 534, 542, 542, 546, 552, 558, 563, 593, 598, 599, 614, 619, 628, 631, 696, 726, 729, 732, 765, 779, 783, 787, 1034, 1035, 1038, 1040, 1071, 1075, 1077, 1079, 1158, 1159, 1167, 1170, 1502, 1503, 1517, 1530, 1588, 1591, 1592, 1609, 1633, 1634, 1638, 1646, 1653, 1676, 1684, 1691, 3360, 3363, 3382, 3389, 3489, 3489, 3491, 3493, 3528, 3530, 3531, 3533, 3626, 3627, 3627, 3630], "highest_longitudinal_frequency_at_gamma_cm-1": 3644, "frequencies_at_zone_boundary_cm-1": {"q = (1/2, 1/2, 0)": [27, 31, 62, 67, 71, 78, 84, 85, 91, 100, 103, 105, 110, 111, 116, 117, 121, 121, 128, 132, 135, 142, 142, 148, 149, 160, 162, 163, 166, 176, 178, 193, 199, 199, 214, 214, 221, 235, 263, 265, 290, 301, 310, 330, 422, 442, 491, 508, 537, 538, 538, 542, 558, 566, 584, 587, 598, 600, 616, 617, 638, 638, 703, 708, 732, 736, 771, 771, 783, 786, 1036, 1037, 1037, 1038, 1073, 1074, 1078, 1080, 1163, 1164, 1165, 1167, 1503, 1504, 1523, 1527, 1588, 1594, 1603, 1606, 1624, 1635, 1647, 1662, 1670, 1682, 1684, 1684, 3371, 3373, 3380, 3381, 3490, 3491, 3492, 3493, 3531, 3531, 3532, 3537, 3626, 3627, 3628, 3638], "q = (0, 0, 1) ≡ (0, 1, 0)": [36, 51, 54, 73, 79, 81, 83, 92, 94, 95, 97, 109, 109, 114, 116, 118, 123, 125, 126, 131, 135, 139, 141, 144, 145, 157, 160, 164, 165, 166, 184, 185, 201, 204, 206, 207, 209, 254, 255, 272, 293, 303, 324, 330, 395, 468, 470, 527, 533, 539, 542, 542, 551, 565, 566, 595, 600, 601, 619, 620, 630, 636, 701, 723, 729, 735, 766, 783, 783, 785, 1034, 1035, 1038, 1040, 1072, 1074, 1077, 1078, 1158, 1159, 1170, 1170, 1502, 1506, 1516, 1530, 1595, 1597, 1605, 1607, 1620, 1641, 1644, 1655, 1667, 1675, 1687, 1693, 3361, 3363, 3380, 3388, 3490, 3491, 3493, 3494, 3529, 3532, 3536, 3543, 3626, 3626, 3629, 3631], "q = (0, 1/2, 1/2)": [56, 56, 63, 63, 73, 73, 87, 87, 93, 93, 101, 101, 104, 104, 117, 117, 124, 124, 136, 136, 144, 144, 146, 146, 158, 158, 172, 172, 175, 175, 182, 182, 187, 187, 203, 203, 229, 229, 270, 270, 291, 291, 363, 363, 426, 426, 522, 522, 533, 533, 543, 543, 555, 555, 583, 583, 597, 597, 619, 619, 629, 629, 713, 713, 732, 732, 775, 775, 784, 784, 1034, 1034, 1039, 1039, 1075, 1075, 1076, 1076, 1159, 1159, 1169, 1169, 1511, 1511, 1518, 1518, 1595, 1595, 1600, 1600, 1634, 1634, 1649, 1649, 1662, 1662, 1688, 1688, 3361, 3361, 3384, 3384, 3490, 3490, 3493, 3493, 3531, 3531, 3534, 3534, 3626, 3626, 3629, 3629], "q = (1/2, 0, 1/2)": [57, 57, 67, 67, 73, 73, 87, 87, 96, 96, 98, 98, 108, 108, 120, 120, 123, 123, 131, 131, 143, 143, 154, 154, 161, 161, 167, 167, 176, 176, 185, 185, 194, 194, 203, 203, 223, 223, 262, 262, 292, 292, 372, 372, 408, 408, 528, 528, 531, 531, 544, 544, 549, 549, 592, 592, 594, 594, 623, 623, 626, 626, 720, 720, 721, 721, 778, 778, 780, 780, 1037, 1037, 1037, 1037, 1075, 1075, 1077, 1077, 1164, 1164, 1165, 1165, 1515, 1515, 1516, 1516, 1595, 1595, 1599, 1599, 1633, 1633, 1647, 1647, 1676, 1676, 1681, 1681, 3374, 3374, 3376, 3376, 3491, 3491, 3492, 3492, 3530, 3530, 3534, 3534, 3626, 3626, 3631, 3631]}, "dispersion_cm-1": {"(ζ, 0, 0)": {"ζ = 0": [0, 0, 0, 67, 75, 77, 81, 81, 87, 88, 92, 105, 111, 112, 113, 114, 118, "…", 3536, 3626, 3627, 3627, 3644], "ζ = 1/2*": [26, 56, 60, 62, 73, 75, 81, 82, 92, 98, 98, 105, 108, 110, 114, "…", 3537, 3626, 3626, 3628, 3639], "ζ = 1": [36, 51, 54, 73, 79, 81, 83, 92, 94, 95, 97, 109, 109, 114, 116, "…", 3543, 3626, 3626, 3629, 3631]}, "(0, ζ, 0)": {"ζ = 0": [0, 0, 0, 67, 72, 77, 81, 81, 87, 90, 92, 107, 110, 112, 113, 114, 118, "…", 3550, 3626, 3627, 3630, 3630], "ζ = 1/2*": [23, 37, 60, 62, 73, 77, 82, 88, 88, 91, 101, 105, 105, 112, 114, "…", 3547, 3626, 3626, 3629, 3631], "ζ = 1": [36, 51, 54, 73, 79, 81, 83, 92, 94, 95, 97, 109, 109, 114, 116, "…", 3543, 3626, 3626, 3629, 3631]}, "(0, 0, ζ)": {"ζ = 0": [0, 0, 0, 67, 72, 77, 81, 81, 88, 90, 92, 105, 110, 112, 113, 114, 118, "…", 3534, 3627, 3627, 3627, 3630], "ζ = 1/2*": [45, 46, 71, 71, 74, 79, 80, 89, 92, 92, 101, 102, 102, 109, 115, 122, 125, "…", 3534, 3534, 3626, 3627, 3629, 3629], "ζ = 1": [36, 51, 54, 73, 79, 81, 83, 92, 94, 95, 97, 109, 109, 114, 116, "…", 3543, 3626, 3626, 3629, 3631]}}, "density_of_states": {"bin_width_cm-1": 200, "percent_of_modes": [30, 9, 12, 11, 0, 11, 0, 6, 8, 0, 0, 0, 0, 0, 0, 0, 4, 7, 4]}, "mean_frequency_cm-1": 1034, "mean_frequency_by_element_cm-1": {"Mn": 160, "C": 1008, "O": 506, "N": 642, "H": 1697, "Cl": 152}, "debye_temperature_of_the_mean_frequency_K": 1983, "widest_gap_cm-1": 1667, "branch_groups": [{"branches": 40, "range_cm-1": [0, 276], "kinetic_energy_percent": {"N": 31, "Cl": 30, "O": 15, "Mn": 13}}, {"branches": 18, "range_cm-1": [286, 604], "kinetic_energy_percent": {"H": 60, "N": 18, "O": 13}}, {"branches": 4, "range_cm-1": [614, 641], "kinetic_energy_percent": {"H": 65, "O": 18, "N": 13}}, {"branches": 4, "range_cm-1": [696, 736], "kinetic_energy_percent": {"H": 79, "C": 14}}, {"branches": 4, "range_cm-1": [765, 787], "kinetic_energy_percent": {"C": 63, "H": 22, "O": 11}}, {"branches": 4, "range_cm-1": [1034, 1040], "kinetic_energy_percent": {"N": 61, "H": 21, "O": 16}}, {"branches": 4, "range_cm-1": [1071, 1080], "kinetic_energy_percent": {"H": 69, "N": 25}}, {"branches": 4, "range_cm-1": [1158, 1170], "kinetic_energy_percent": {"H": 58, "O": 24, "N": 17}}, {"branches": 4, "range_cm-1": [1501, 1530], "kinetic_energy_percent": {"C": 51, "H": 41}}, {"branches": 4, "range_cm-1": [1588, 1609], "kinetic_energy_percent": {"C": 47, "H": 37, "O": 13}}, {"branches": 8, "range_cm-1": [1620, 1693], "kinetic_energy_percent": {"H": 58, "C": 20, "N": 19}}, {"branches": 4, "range_cm-1": [3360, 3389], "kinetic_energy_percent": {"H": 95}}, {"branches": 4, "range_cm-1": [3489, 3496], "kinetic_energy_percent": {"H": 96}}, {"branches": 4, "range_cm-1": [3528, 3550], "kinetic_energy_percent": {"H": 91}}, {"branches": 4, "range_cm-1": [3626, 3644], "kinetic_energy_percent": {"H": 90}}], "zero_point_energy_meV_per_atom": 192.2, "vibrational_free_energy_meV_per_atom": {"50 K": 192, "100 K": 190, "200 K": 182, "298 K": 169, "600 K": 104, "1000 K": -22}, "vibrational_entropy_J_per_K_mol_atoms": {"50 K": 1.6, "100 K": 5.0, "200 K": 10.7, "298 K": 15.2, "600 K": 25.5, "1000 K": 34.9}, "isochoric_heat_capacity_J_per_K_mol_atoms": {"50 K": 3.2, "100 K": 6.5, "200 K": 10.1, "298 K": 12.5, "600 K": 17.0, "1000 K": 19.9}, "isochoric_specific_heat_at_298_K_J_per_g_K": 0.962, "mean_on_site_force_constant_N_per_m": {"Mn": 109, "C": 959, "O": 428, "N": 870, "H": 268, "Cl": 55}, "rms_displacement_along_one_axis_at_298_K_Å": {"Mn": 0.131, "C": 0.137, "O": 0.149, "N": 0.177, "H": 0.222, "Cl": 0.141}, "rms_displacement_along_one_axis_at_0_K_Å": {"Mn": 0.052, "C": 0.062, "O": 0.07, "N": 0.081, "H": 0.15, "Cl": 0.062}, "rms_displacement_by_axis_at_298_K_Å": {"Mn": {"a": 0.135, "b": 0.112, "c": 0.144}, "C": {"a": 0.13, "b": 0.119, "c": 0.161}, "O": {"a": 0.129, "b": 0.115, "c": 0.193}, "N": {"a": 0.158, "b": 0.147, "c": 0.216}, "H": {"a": 0.2, "b": 0.189, "c": 0.267}, "Cl": {"a": 0.137, "b": 0.144, "c": 0.14}}}, "structure": {"cell": {"a": 8.901, "b": 12.64, "c": 7.122}, "sites": [["Mn", "4a", 0, 0, 0.0004], ["C", "8c", 0.0717, 0.2411, 0.0105], ["O", "8c", 0.0207, 0.165, 0.5097], ["N", "8c", 0.0352, 0.3323, 0.0955], ["N", "8c", 0.2034, 0.2344, 0.9213], ["H", "8c", 0.0645, 0.3377, 0.6622], ["H", "8c", 0.1064, 0.3947, 0.0983], ["H", "8c", 0.2294, 0.1629, 0.866], ["H", "8c", 0.2117, 0.2133, 0.4453], ["Cl", "8c", 0.2076, 0.0108, 0.2486]], "relaxed_in": "r²SCAN+rVV10", "starting_structure": "a measured one from the Crystallography Open Database"}, "ground_state": {"method": "r²SCAN+rVV10", "program": "dft", "energy_above_hull_meV_per_atom": 25, "magnetic_order": "antiferromagnetic"}, "notes_on_the_results": {"notes": ["For the interpolation, each force constant, apart from the dipoles' part, which is summed by Ewald's method, is shared among its pair's periodic images, with weights that fall as the seventh power of their distance, and the shares are then adjusted to meet Born and Huang's conditions of rotational invariance and zero stress. That leaves the modes at the superlattice's own wavevectors as they were calculated.", "The zone's boundary is listed only where a wave doubles the cell. The softest mode there has 35% of its kinetic energy on Cl, 32% on Mn, 13% on N and 12% on O, and moves the atoms mostly along c. Mn moves furthest.", "The forces are those of its calculated antiferromagnetic order at 0 K.", "The dispersion's lines are in the reciprocal axes of the conventional cell, and run from Γ up to the wave that doubles the primitive cell. A point with * is interpolated, which is least sure for the lowest branches, and can make a real mode imaginary, or an imaginary one real. At ζ = 0 the longitudinal modes have their shift for that direction. Only the lowest and the highest modes are listed, and … stands for the rest.", "The remaining notes are on the crystal's structure and ground state.", "Its volume ends 5% smaller than in the measured structure from which it began. The calculation leaves out thermal and zero-point expansion."]}, "run_times": {"this_property": ["r²SCAN+rVV10 single point, 260 runs (spin-polarised): from 10 s (38 atoms, 32 k-points) to 92 s (76 atoms, 16 k-points) on 16 vCPUs, summing to 2.3 h.", "PBEsol+U single point (38 atoms, 32 k-points, spin-polarised): 7 s on 16 vCPUs (AMD EPYC).", "PBEsol+U relaxation, 2 runs (38 atoms, spin-polarised): 29 s (32 k-points, 12 steps) and 50 s (5×5×5 k-mesh, 2 steps) on 16 vCPUs.", "PBEsol+U single point with band energies, 2 runs (38 atoms, 5×5×5 k-mesh, spin-polarised): 36 s (bands at 48 k-points) and 50 s (bands at 78 k-points) on 16 vCPUs (Intel Xeon).", "PBEsol+U DFPT permittivity and Born charges with their ground state (38 atoms, 3×3×3 k-mesh, further k-points of its own for the field's response, spin-polarised): 77 s on 16 vCPUs (Intel Xeon).", "phonopy, phonon spectrum and thermal properties from given force constants (38 atoms): 42 s on 4 vCPUs (Intel Xeon).", "phonopy, phonon spectrum and thermal properties from given force constants (38 atoms): 2.8 min on 1 vCPU (Intel Xeon).", "phonopy, phonon density of states from given force constants (38 atoms): 55 s on 1 vCPU (Intel Xeon).", "phonopy, phonon dispersion from given force constants (38 atoms): 2 s on 1 vCPU (Intel Xeon).", "Together these used 38 vCPU-hours."]}}